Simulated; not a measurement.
{"what": "Modifying a surface, as before an etch: OH replaced by Cl, on 4H-SiC(0001), with one OH on each top Si atom", "coverage": "3 exchanges in the cell, which is 3.1 per nm², or 1/4 for each (1×1) cell of the unreconstructed face", "series": "The coverage changes, through 1, 3, 6, 9 and 12 in the cell.", "method": "Plane-wave PAW DFT in our DFT code, with a smooth cutoff centred on 570 eV, a Γ-centred 3×3 mesh, a dipole correction, and Gaussian smearing of 0.02 eV, extrapolated to zero. Slabs and gases were relaxed in r²SCAN+rVV10. RPBE, rev-vdW-DF2 and HSE06 are single points on the r²SCAN+rVV10 structures and lattice, and of those only rev-vdW-DF2 has dispersion. The cell keeps the untreated lattice, so a modified layer can be strained. Energies have no zero-point, thermal or spin–orbit terms, and none is a barrier. Each slab's energy had a search for lower electronic states, spin-polarised ones included (a lighter one in HSE06). Each gas is the lowest of a few shapes, in each functional's own lowest spin, which needn't be the measured ground state.", "starting_surface": "C₄₈H₂₄O₁₂Si₄₈, over 98.3 Å². The slab was cut from the bulk crystal, with 4 bilayers and an H-capped back. The lowest bilayer and its H are held. The best arrangements from annealing with the learned potential PET-MAD-S were at most 0.01 eV lower in DFT. The full, ordered layer is an idealised ending. It ends on a hexagonally stacked bilayer, which is one of this polytype's two sorts of terrace.", "search": "Basin hopping with short anneals, on the learned potentials PET-MAD-XS and PET-MAD-S (1.6), which have no spin, tried 4,762 structures, with the added atoms on the surface, in its bonds and beneath it. The lowest structures with other added elements were also tried here, first on a learned potential. The surface's own atoms could move, but none was added or lost beyond the exchange, which fixes only the net composition. A structure didn't count if a molecule had come off (but for a hydride that hydrogen bonds hold), if two like added atoms had bonded, if one lay among the held atoms, or if it stood over 6 Å above the starting top. Nor did one in which another OH had come apart, though that can be downhill by itself. DFT calculated 8 of them and relaxed 8, with PET-MAD-S choosing the optimiser's steps. The lowest in this cell needn't be the real surface's form, nor one that it can reach.", "known_errors": "This kind's check against measurements passed for structures, and missed for energies and levels. In r²SCAN+rVV10, 25 bond lengths of adatoms on metals, Si and Ge were off by a mean 1.3% (0.03 Å), and the commonest site was right in all 30 layers, though for I on Ni(100) the lowest structure was a rebuilt one, and not the measured overlayer. It overbound H, O, Cl and I on metals by a mean 12% of the bond to the free atom (0.41 eV in 14 cases, against a mark of 8%), and by 28% in the four with a halogen. On those 14, rev-vdW-DF2 erred by 12% and RPBE by 5%. They take the lowest calculated coverage, which can be below the measured one. In r²SCAN+rVV10, eight changes of a work function, ionisation energy or electron affinity were off by a mean 38% (0.51 eV, against a mark of 25%), and 11 of 12 measured signs were right. The largest error was 87% (2.6 eV), for O on diamond, where the search found a rebuilt layer that the real surface needn't have. No binding energy was checked on a semiconductor. Against nine measured enthalpies of reactions among main-group gases, the bare electronic energies were off by a mean 2% (0.16 eV) in r²SCAN+rVV10, 8% in RPBE, 5% in rev-vdW-DF2 and 2% in HSE06. Against four of tungsten's fluorides, which also lack spin–orbit coupling, r²SCAN+rVV10 overbound by a mean 7% (0.9 eV). Removal energies haven't been checked against measurements, and aren't etch rates. They can jump by several eV between coverages, with how well the hole heals. Of about 1,600 whose remaining atoms another calculation also reached, a fifth were over 10% lower with the rest in its lowest known form. RPBE's removal energies can be far below the others'. In one test each on Si, TiN and HfO₂, relaxing the slabs in RPBE at its own volume raised them by 1, 5 and 19% (up to 0.65 eV), which closed under a fifth of that difference. A second search, twice as hard and from another seed, ended over 0.05 eV a cell above or below the first in 3 of 78 plain overlayers, and in 33 of 76 rebuilt layers. Those 33 differed by a median 3% of the mean reaction energy (0.04 eV), and four by over 10%. On the same structures and one k-point, VASP differed from our DFT code by a mean 0.7% in both 173 reaction energies (0.01 eV) and 100 removal energies (0.03 eV).", "lowest_structure_in_r²SCAN+rVV10": "The added atoms lie on the surface, and break none of its back bonds.", "reaction_energies_eV (negative is downhill)": [{"reaction": "OH(surface) + HCl(g) → Cl(surface) + H₂O(g)", "mean_from_the_starting_surface": {"r²SCAN+rVV10": 0.42, "RPBE": 0.51, "rev-vdW-DF2": 0.4, "HSE06": 0.46}, "methods_on_its_sign": "they agree", "mean_from_1_to_3_in_the_cell": {"r²SCAN+rVV10": 0.43, "RPBE": 0.53, "rev-vdW-DF2": 0.41, "HSE06": 0.47}}, {"reaction": "OH(surface) + 1/2 Cl₂(g) → Cl(surface) + 1/2 O₂(g) + 1/2 H₂(g)", "mean_from_the_starting_surface": {"r²SCAN+rVV10": 1.94, "RPBE": 1.97, "rev-vdW-DF2": 1.96, "HSE06": 2.1}, "methods_on_its_sign": "they agree"}], "taking_off_an_atom": {"about": "The energy to take one atom of the surface into the gas, alone or with ligands from within 5 Å. PET-MAD-S ranked up to 12 unlike atoms that have enough within that reach, mostly with only their own and the nearest others, and DFT relaxed what the easiest of those left behind. That had no further search, so each value is an upper bound on its reaction's energy in this cell. A lone atom was taken from a modified site. Bonds and moves are net changes, since a like atom can drop into the hole. Only these products were tried.", "from_this_surface": [{"leaves_as": "SiCl(g)", "its_unpaired_electrons_in_r²SCAN+rVV10": 1, "energy_eV": {"r²SCAN+rVV10": 9.23, "RPBE": 7.55, "rev-vdW-DF2": 8.89, "HSE06": 8.91}, "methods_on_the_sign": "they agree", "bonds_cut": {"C–Si": 3}, "its_ligands": "It had 1 of its 1 ligand already. For this product no atom was tried with its neighbours' ligands, which could cost less.", "atoms_tried": 2, "largest_move_of_the_rest_Å": 0.26}], "from_the_starting_surface": [{"leaves_as": "Si(g)", "its_unpaired_electrons_in_r²SCAN+rVV10": 2, "energy_eV": {"r²SCAN+rVV10": 11.77, "RPBE": 10.73, "rev-vdW-DF2": 11.4, "HSE06": 11.65}, "methods_on_the_sign": "they agree", "bonds_cut": {"C–Si": 3, "Si–O": 1}, "net_bonds_gained_by_the_rest": {"C–O": 1}, "atoms_tried": 1, "largest_move_of_the_rest_Å": 1.56}]}, "the_modified_layer": {"about": "All in r²SCAN+rVV10, as means over each group. For the surface's own atoms, two numbers are the values before and after the modification. Bonds are judged by distance. A back bond joins two of the starting surface's atoms, other than H and terminal groups, and counts as broken once it's 25% longer or another atom has gone into it. ICOHP (more negative for a stronger covalent bond, and not a bond energy) and the bond order ICOBI come from our DFT code's own, still provisional projection, and compare only between bonds of the same elements. Bader's charges are left out where their basins are in doubt. Löwdin's depend on the projection, and show only trends.", "added_atoms": [{"atoms": "3 Cl, bonded to 1 Si", "height_over_those_Å": 2.08, "Bader_charge_e": -0.77, "Löwdin_charge_e": -0.22, "Cl–Si": {"length_Å": 2.076, "ICOHP_eV": -7.24, "ICOBI": 0.85}}], "lowest_and_highest_added_atom_over_the_starting_top_Å": [0.01, 0.01], "mean_distance_to_the_nearest_like_added_atom_Å": {"Cl": 5.31}, "the_surface's_atoms": [{"atoms": "3 Si, bonded to 1 Cl of the added atoms", "rise_Å": -0.01, "Bader_charge_e": [3.02, 2.92], "change_of_Löwdin_charge_e": -0.19, "back_bonds_an_atom": {"before": 3.0, "kept": 3.0}, "kept_back_bonds": {"to": "C", "length_Å": [1.877, 1.872], "ICOHP_eV": [-7.24, -7.19], "ICOBI": [0.805, 0.829]}}], "broken_back_bonds_in_the_cell": 0}, "levels_eV": {"about": "The edges are the highest filled and lowest empty levels on the mesh, from the vacuum over the top face. The whole slab's are often states of its untreated back, so the upper half's take only levels with a third or more of their weight above about the starting slab's middle, and can jump by 1 eV or more as a level crosses that share. They are a thin slab's, which may be surface states, and aren't the bulk's ionisation energy or electron affinity.", "edges": {"r²SCAN+rVV10": {"before": {"whole_slab": [-5.78, -2.99], "upper_half": [-6.0, -2.99]}, "after": {"whole_slab": [-6.17, -3.4], "upper_half": [-6.33, -3.4]}}, "HSE06": {"before": {"whole_slab": [-6.28, -2.91], "upper_half": [-6.44, -2.91]}, "after": {"whole_slab": [-6.66, -3.31], "upper_half": [-6.66, -3.31]}}}, "rise_of_the_vacuum_level_over_the_held_atoms'_potential": {"r²SCAN+rVV10": 0.4, "RPBE": 0.38, "rev-vdW-DF2": 0.37, "HSE06": 0.39}}, "other_structures": {"others_that_r²SCAN+rVV10_relaxed_to_within_0.01_to_0.2_eV_a_cell": 5}, "structure": {"about": "Relaxed in r²SCAN+rVV10, in Cartesian Å, and without its 84 deepest atoms.", "cell": [[10.652, 0.0, 0.0], [-5.326, 9.225, 0.0], [0.0, 0.0, 31.0]], "added": ["Cl -2.59 4.61 13.33", "Cl 0.06 0.01 13.33", "Cl 0.06 9.21 13.33"], "others": ["H -0.61 2.84 13.38", "H -0.62 6.39 13.38", "H -3.36 7.35 13.36", "H 7.29 1.91 13.36", "H 4.58 2.79 13.34", "H 1.97 7.31 13.34", "H 4.57 6.42 13.34", "H 1.97 1.94 13.34", "H 1.87 4.62 13.33", "O 8.10 1.61 12.91", "O -2.54 7.61 12.91", "O 5.41 6.19 12.91", "O 5.41 3.03 12.91", "O 2.79 1.66 12.90", "O 2.79 7.57 12.90", "O 2.73 4.61 12.90", "O 0.19 3.06 12.90", "O 0.19 6.16 12.90", "Si 8.00 1.54 11.28", "Si -2.65 7.68 11.28", "Si 5.33 6.15 11.28", "Si 5.33 3.08 11.28", "Si 2.67 1.56 11.27", "Si 2.67 7.67 11.27", "Si 2.67 4.61 11.26", "Si -5.32 9.22 11.26", "Si 0.01 9.22 11.26", "Si 0.02 3.07 11.26", "Si 0.02 6.15 11.26", "Si -2.66 4.61 11.25", "C 1.78 0.00 10.67", "C 1.78 9.22 10.67", "C -0.88 1.54 10.66", "C -0.88 7.69 10.66", "C 7.10 6.15 10.66", "C 7.10 3.08 10.66", "C -0.88 4.61 10.66", "C 4.44 4.61 10.66", "C 4.44 1.53 10.65", "C 4.44 7.69 10.65", "C 1.78 6.15 10.63", "C 1.78 3.08 10.63"]}, "beyond_DFT": {"method": "The RPA is exact exchange and the random-phase approximation's correlation on PBEsol's orbitals, in our DFT code, as single points without spin on the r²SCAN+rVV10 structures, and rSE adds renormalised single excitations. The slabs have one shifted k-point, or 2×2 where that needed a large correction, and 10 Å or more of vacuum, and the response a cutoff of 200 eV, with our DFT code's own corrections for the mesh and that cutoff. A 2×2 mesh moved three such energies by at most 2%, and six with large corrections by 1 to 22% (about 0.02 eV at most). 400 eV moved three on Si(100) by about 1%. These values haven't been checked against measurements.", "k_mesh": "1×1", "reaction": "OH(surface) + HCl(g) → Cl(surface) + H₂O(g)", "mean_from_the_starting_surface_eV": {"RPA": 0.39, "RPA+rSE": 0.42}}, "run_times": ["r²SCAN+rVV10 relaxation of the starting surface in our DFT code, with other functionals' single points (132 atoms): 1,287 s on 16 vCPUs (Intel Xeon).", "r²SCAN+rVV10 relaxations of a gas in our DFT code, with other functionals' single points, 7 runs (1 to 3 atoms): 29 to 800 s each on 8 vCPUs (AMD EPYC).", "r²SCAN+rVV10 relaxations with the treatment undone, in our DFT code (132 atoms): 1,742 s on 16 vCPUs (Intel Xeon).", "r²SCAN+rVV10 relaxations of the surfaces that products leave behind, in our DFT code, with other functionals' single points, 2 runs (127 to 131 atoms): 2,850 to 4,160 s each on 16 vCPUs (Intel Xeon, Intel Xeon Platinum 8488C).", "HSE06 single points in our DFT code, from r²SCAN+rVV10's states, 2 runs (129 to 132 atoms): 1,227 to 1,256 s each on 32 vCPUs (Intel Xeon).", "basin hopping on the learned potentials PET-MAD-XS and PET-MAD-S (1.6), 2 runs (129 atoms): 1,963 to 2,674 s each on 16 vCPUs (AMD EPYC).", "r²SCAN+rVV10 relaxations of a coverage's candidates in our DFT code, with other functionals' single points (129 atoms): 1,132 s on 16 vCPUs (AMD EPYC).", "relaxations with a learned potential, and not DFT (129 atoms): 1 s on one shared H100.", "the RPA on PBEsol's orbitals, in our DFT code, 4 runs (2 to 132 atoms): 12 to 37 s each on one H100."]}